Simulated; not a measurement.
{"formula": "Sr2Au4Ga3Bi", "space_group": "P-4m2", "property": "electric field gradients and quadrupole couplings", "method": {"name": "r²SCAN", "program": "dft", "known_error": "These runs use's own PAW data, which differ from the ground state's."}, "notes": ["Spin–orbit coupling is left out, which can move the gradients at and beside Au and Bi. In our tests it moved some heavy elements' by next to nothing, and Bi's in Bi₂Se₃ by over half."], "values": {"sites": {"Sr": {"Vzz_1e21_V_per_m2": 1.81, "asymmetry": 0.71, "isotope": "87Sr", "quadrupole_coupling_size_MHz": 13.3, "highest_NQR_line_MHz": 2.13}, "Au1": {"Vzz_1e21_V_per_m2": 8.0, "asymmetry": 0.0, "isotope": "197Au", "quadrupole_coupling_size_MHz": 106, "highest_NQR_line_MHz": 52.9}, "Au2": {"Vzz_1e21_V_per_m2": 10.1, "asymmetry": 0.0, "isotope": "197Au", "quadrupole_coupling_size_MHz": 134, "highest_NQR_line_MHz": 67.0}, "Au3": {"Vzz_1e21_V_per_m2": -10.7, "asymmetry": 0.47, "isotope": "197Au", "quadrupole_coupling_size_MHz": 141, "highest_NQR_line_MHz": 73.0}, "Ga1": {"Vzz_1e21_V_per_m2": -5.05, "asymmetry": 0.0, "isotope": "69Ga", "quadrupole_coupling_size_MHz": 20.9, "highest_NQR_line_MHz": 10.4}, "Ga2": {"Vzz_1e21_V_per_m2": -2.3, "asymmetry": 0.21, "isotope": "69Ga", "quadrupole_coupling_size_MHz": 9.51, "highest_NQR_line_MHz": 4.79}, "Bi": {"Vzz_1e21_V_per_m2": -24.4, "asymmetry": 0.0, "Vzz_axis": "along c", "isotope": "209Bi", "quadrupole_coupling_size_MHz": 249, "highest_NQR_line_MHz": 41.5}}}, "structure": {"cell": {"a": 4.57, "c": 11.044}, "sites": [["Sr", "2g", 0, 0.5, 0.2362], ["Au", "1a", 0, 0, 0], ["Au", "1b", 0.5, 0.5, 0], ["Au", "2g", 0, 0.5, 0.6587], ["Ga", "1c", 0.5, 0.5, 0.5], ["Ga", "2g", 0, 0.5, 0.8861], ["Bi", "1d", 0, 0, 0.5]], "relaxed_in": "r²SCAN", "starting_structure": "a calculated one from the Alexandria database"}, "ground_state": {"method": "r²SCAN", "program": "dft", "energy_above_hull_meV_per_atom": 46, "magnetic_order": "none"}, "notes_on_the_results": {"notes": ["The gradients are for atoms at rest. Vzz is the tensor's principal value of largest size. A coupling is the size of eQVzz/h, for the isotope's tabulated quadrupole moment Q (Stone, IAEA, INDC(NDS)-0833, 2021, and for Bi arXiv:2503.19488). A site's number counts its element's sites in the structure's order.", "By Löwdin's projections in the DFT code, Bi's p orbital along the axis of Vzz holds 1.23 electrons, and the two across it 1.05 each on average. These counts move charge from anions to cations, so they compare only between sites with like neighbours, and to about 0.03 electron. In our tests an imbalance of under 0.2 electron followed the gradient poorly.", "The gradient at Au1, Au2 and Au3 is less sure than the known error says. Those of linear gold(I) were 11 to 38% too small, and those of square-planar gold(III) up to 1.9 mm/s off, most of all where the measured one is near zero.", "At Sr, Au1, Au2, Au3, Ga1 and Ga2, a coarser mesh of k-points may change the gradient by up to a quarter, or by 0.04 × 10²¹ V/m² where it is small."]}, "run_times": {"this_property": ["r²SCAN single point with electric field gradients (10 atoms, 1,620 k-points): 95 s on 4 vCPUs (Intel Xeon).", "r²SCAN single point with electric field gradients on a coarser k-mesh as a check (10 atoms, 784 k-points): 2.1 min on 4 vCPUs (Intel Xeon).", "r²SCAN single point (10 atoms, 384 k-points): 40 s on 4 vCPUs (AMD EPYC).", "Together these used 17 vCPU-minutes."]}}